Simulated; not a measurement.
{"formula": "CrMnB", "space_group": "Fddd", "property": "magnetocrystalline anisotropy and orbital moments", "method": {"name": "r²SCAN with spin–orbit coupling, in the projected form, by second variation, summed by tetrahedra, without the spins' canting", "program": "dft", "known_error": "On 20 ferromagnetic metals in our tests, given their measured structures and orders, it had the measured easy direction for 16 and the anisotropy constant within a factor of two for 10, but another order can reverse its sign. r²SCAN has no unique form for spins that can tilt. On 60 random magnets with small cells, in the DFT code but with smearing, older PAW data and coarser k-meshes, the spin–orbit part in its multicollinear form, which we trust less, differed from the projected form's by a median of 21%, and had the other sign for 6."}, "notes": ["The anisotropy is for 0 K, and includes the dipolar energy. We haven't tested the orbital moments against measurements.", "The remaining notes are on the crystal's structure and ground state.", "r²SCAN puts the magnetic metals Cr, Fe and Co too low in energy beside many of their compounds, so one that has been made can seem unstable, most of all where that element is among its competing phases.", "r²SCAN can give a metal moments that are too large, or that the real one lacks, and can choose the wrong order."], "caution": "Some of these results are doubtful; see the notes after them.", "structure": {"origin_choice": 2, "cell": {"a": 4.222, "b": 7.341, "c": 14.458}, "sites": [["Cr", "16g", 0.125, 0.125, 0.0434], ["Mn", "16f", 0.125, 0.457, 0.125], ["B", "16g", 0.125, 0.125, 0.5006]], "relaxed_in": "r²SCAN", "starting_structure": "a calculated one from the Open Quantum Materials Database"}, "values": {"anisotropy_constant_MJ_per_m3": 0.32, "anisotropy_energy_meV_per_magnetic_atom": 0.056, "easy_axis": "c", "direction_is_clear_of_the_k_point_error": true, "orbital_moments_μB": {"spins along c": {"Mn": 0.011}, "spins along b": {"Mn": 0.011}}}, "ground_state": {"method": "r²SCAN", "program": "dft", "energy_above_hull_meV_per_atom": 59, "magnetic_order": "antiferromagnetic"}, "notes_on_the_results": {"notes": ["In the calculated order, spins are opposed in all of the Mn–Mn pairs at 2.43 Å and in all at 2.47 Å. The real crystal's pattern can be another.", "Spin–orbit coupling is added to the collinear state by second variation. In r²SCAN the spin moments within atomic spheres are Mn ±2.31 μB.", "The easiest direction is c. Spins along b cost 0.056 meV per magnetic atom more, and along a, the hardest, 0.056. The barrier between the first two is K = 0.319 MJ/m³, to within about 0.056 from the k-points and how they are summed.", "In meV per magnetic atom, the energy along b less that along c is made of +0.0089 from spin–orbit coupling in second variation with smearing, +0.0121 from removing the smearing and +0.0347 from the dipolar fields between the atoms (without a sample's shape). Half the change in each element's spin–orbit energy is Cr +0.0307, Mn −0.0204, B +0.0003. That splits what two elements cause together equally between them, and would add up to the first part if second order were exact. The shares leave out what removing the smearing adds, so they are at best a rough guide to which element causes the anisotropy.", "Orbital moments are means over a site's atoms, projected on orthogonalised (Löwdin) atomic orbitals, in second variation, and positive where parallel to the atom's spin.", "The elements' parts nearly cancel, so second variation may be far off a self-consistent result.", "The dipolar part is summed over the spin density of the run without spin–orbit coupling. It leaves out each atom's field on itself, taking an atom to be all the points that lie nearest to it. With touching spheres as the atoms, it would be +0.0316 meV per magnetic atom, in place of +0.0347.", "In its projected form, r²SCAN sees the spin density only along the direction that is being tested, so a tilt of the spins away from that direction has no exchange field. Symmetry lets the spins cant when they lie along some of these directions. The projected form leaves out the energy of that canting, which can exceed the whole anisotropy, and reverse its sign.", "The finest k-mesh has 8,748 points. The directions' energies are summed on it by tetrahedra, which have no smearing but converge more slowly with the k-mesh. The density, the spin and orbital moments and the elements' shares have a Gaussian smearing of 0.1 eV. The PAW data and the cutoff, of 528 eV, are the defaults of the DFT code."]}, "run_times": {"this_property": ["r²SCAN single point (12 atoms, 324 k-points, spin-polarised): 37 s on 4 vCPUs (Intel Xeon).", "NumPy and SciPy, dipolar sum over the spin density: 6 s on 4 vCPUs (Intel Xeon).", "r²SCAN single point with force-theorem magnetic anisotropy, continued from the converged state, 2 runs (12 atoms, 324 k-points, spin-polarised): 7.2 min (2,592-point k-mesh for the non-self-consistent bands) and 20 min (8,748-point k-mesh for the non-self-consistent bands) on 4 vCPUs (Intel Xeon).", "Together these used 1.9 vCPU-hours."]}}